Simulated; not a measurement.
{"what": "Modifying a surface, as before an etch: added HF, on a rearranged form of bare monoclinic HfO₂(001)", "coverage": "1 HF molecule in the cell, which is 0.9 per nm², or 1/4 for each (1×1) cell of the unreconstructed face", "series": "The coverage changes, through 1, 3, 6, 9, 12 and 18 in the cell.", "method": "Plane-wave PAW DFT in our DFT code, with a smooth cutoff centred on 570 eV, a Γ-centred 2×2 mesh, a dipole correction, and Gaussian smearing of 0.02 eV, extrapolated to zero. Slabs and gases were relaxed in r²SCAN+rVV10. RPBE, rev-vdW-DF2 and HSE06 are single points on the r²SCAN+rVV10 structures and lattice, and of those only rev-vdW-DF2 has dispersion. The cell keeps the untreated lattice, so a modified layer can be strained. Energies have no zero-point, thermal or spin–orbit terms, and none is a barrier. Each slab's energy had a search for lower electronic states, spin-polarised ones included (a lighter one in HSE06). Each gas is the lowest of a few shapes, in each functional's own lowest spin, which needn't be the measured ground state.", "starting_surface": "Hf₃₂O₆₄, over 105.5 Å². The slab was cut from the bulk crystal, with 4 trilayers, of which the lowest is held. Its back is bare and relaxed. All that, and any count in its name, describes the surface as it was first made. A further search with nothing added, on learned potentials and then in DFT, found a rearranged form, which is the start here. Its energy against the first, in eV a cell, is -0.35 in r²SCAN+rVV10, -0.07 in RPBE and -0.15 in rev-vdW-DF2. Back bonds broken: 2 Hf–O. New ones: 2 Hf–O. A real surface needn't have this form.", "search": "Basin hopping with short anneals, on the learned potentials PET-MAD-XS and PET-MAD-S (1.6), which have no spin, tried 4,607 structures, with the added atoms on the surface, in its bonds and beneath it. The lowest from a search that began on the surface as it was first made was a start and a candidate too. The lowest structures on like materials and with other added elements were also tried here, first on a learned potential. The surface's own atoms could move, but none was added or lost. A structure didn't count if a molecule had come off (but for a hydride that hydrogen bonds hold), if two like added atoms had bonded, if one lay among the held atoms, or if it stood over 6 Å above the starting top. DFT calculated 17 of them and relaxed 17, with PET-MAD-S choosing the optimiser's steps. The lowest in this cell needn't be the real surface's form, nor one that it can reach.", "known_errors": "This surface's values haven't been checked against measurements. On elemental metals, r²SCAN+rVV10 overbound 14 measured adatoms by a mean 12% of their bonds (0.41 eV), and RPBE erred by 5%. Against nine measured enthalpies of reactions among main-group gases, the bare electronic energies were off by a mean 2% (0.16 eV) in r²SCAN+rVV10, 8% in RPBE, 5% in rev-vdW-DF2 and 2% in HSE06. Against four of tungsten's fluorides, which also lack spin–orbit coupling, r²SCAN+rVV10 overbound by a mean 7% (0.9 eV). Removal energies haven't been checked against measurements, and aren't etch rates. They can jump by several eV between coverages, with how well the hole heals. Of about 1,600 whose remaining atoms another calculation also reached, a fifth were over 10% lower with the rest in its lowest known form. RPBE's removal energies can be far below the others'. In one test each on Si, TiN and HfO₂, relaxing the slabs in RPBE at its own volume raised them by 1, 5 and 19% (up to 0.65 eV), which closed under a fifth of that difference. A second search, twice as hard and from another seed, ended over 0.05 eV a cell above or below the first in 3 of 78 plain overlayers, and in 33 of 76 rebuilt layers. Those 33 differed by a median 3% of the mean reaction energy (0.04 eV), and four by over 10%. On the same structures and one k-point, VASP differed from our DFT code by a mean 0.7% in both 173 reaction energies (0.01 eV) and 100 removal energies (0.03 eV).", "lowest_structure_in_r²SCAN+rVV10": "The added atoms lie on the surface, and break none of its back bonds. Still whole: 0 of the 1 HF.", "reaction_energies_eV (negative is downhill)": [{"reaction": "HF(g) → HF(surface, split or whole)", "mean_from_the_starting_surface": {"r²SCAN+rVV10": -2.89, "RPBE": -2.23, "rev-vdW-DF2": -2.65, "HSE06": -2.62}, "methods_on_its_sign": "they agree"}], "the_modified_layer": {"about": "All in r²SCAN+rVV10, as means over each group. For the surface's own atoms, two numbers are the values before and after the modification. Bonds are judged by distance. A back bond joins two of the starting surface's atoms, other than H and terminal groups, and counts as broken once it's 25% longer or another atom has gone into it. ICOHP (more negative for a stronger covalent bond, and not a bond energy) and the bond order ICOBI come from our DFT code's own, still provisional projection, and compare only between bonds of the same elements. Bader's charges are left out where their basins are in doubt. Löwdin's depend on the projection, and show only trends.", "added_atoms": [{"atoms": "1 F, bonded to 1 Hf", "height_over_those_Å": 1.14, "Bader_charge_e": -0.76, "Löwdin_charge_e": -0.48, "F–Hf": {"length_Å": 1.961, "ICOHP_eV": -6.3, "ICOBI": 0.69}}, {"atoms": "1 H, bonded to 1 O", "height_over_those_Å": 0.52, "Bader_charge_e": 0.66, "Löwdin_charge_e": 0.43, "H–O": {"length_Å": 0.974, "ICOHP_eV": -9.22, "ICOBI": 0.73}}], "lowest_and_highest_added_atom_over_the_starting_top_Å": [0.36, 0.51], "mean_distance_to_the_nearest_like_added_atom_Å": {"H": 10.18, "F": 10.18}, "the_surface's_atoms": [{"atoms": "1 Hf, bonded to 1 F of the added atoms", "rise_Å": 0.15, "Bader_charge_e": [2.65, 2.72], "change_of_Löwdin_charge_e": 0.02, "back_bonds_an_atom": {"before": 5.0, "kept": 5.0}, "kept_back_bonds": {"to": "O", "length_Å": [2.056, 2.127], "ICOHP_eV": [-5.57, -4.76], "ICOBI": [0.719, 0.591]}}, {"atoms": "1 O, bonded to 1 H of the added atoms", "rise_Å": 0.17, "Bader_charge_e": [-1.29, -1.33], "change_of_Löwdin_charge_e": -0.02, "back_bonds_an_atom": {"before": 2.0, "kept": 2.0}, "kept_back_bonds": {"to": "Hf", "length_Å": [1.98, 2.126], "ICOHP_eV": [-6.89, -4.62], "ICOBI": [0.909, 0.544]}}], "broken_back_bonds_in_the_cell": 0}, "levels_eV": {"about": "The edges are the highest filled and lowest empty levels on the mesh, from the vacuum over the top face. The whole slab's are often states of its untreated back, so the upper half's take only levels with a third or more of their weight above about the starting slab's middle, and can jump by 1 eV or more as a level crosses that share. They are a thin slab's, which may be surface states, and aren't the bulk's ionisation energy or electron affinity.", "edges": {"r²SCAN+rVV10": {"before": {"whole_slab": [-7.71, -3.46], "upper_half": [-8.09, -3.24]}, "after": {"whole_slab": [-7.73, -3.48], "upper_half": [-8.05, -3.17]}}, "HSE06": {"before": {"whole_slab": [-8.45, -3.1], "upper_half": [-8.83, -2.92]}, "after": {"whole_slab": [-8.49, -3.13], "upper_half": [-8.79, -2.8]}}}, "rise_of_the_vacuum_level_over_the_held_atoms'_potential": {"r²SCAN+rVV10": 0.02, "RPBE": 0.03, "rev-vdW-DF2": 0.01, "HSE06": 0.03}}, "other_structures": {"others_that_r²SCAN+rVV10_relaxed_to_within_0.01_to_0.2_eV_a_cell": 4, "some_with_other_sites_or_bonds (which needn't be the next lowest)": [{"r²SCAN+rVV10_energy_above_this_one_eV_a_cell": 0.06, "added_atoms": "1 F bonded to 1 Hf; 1 H bonded to 1 O. Broken bonds of the surface's own: 1. New ones: 1."}]}, "structure": {"about": "Relaxed in r²SCAN+rVV10, in Cartesian Å, and without its 56 deepest atoms.", "cell": [[10.179, 0.0, 0.0], [0.0, 10.368, 0.0], [0.0, 0.0, 29.0]], "added": ["H 6.57 9.69 12.54", "F 4.76 9.89 12.39"], "others": ["O 2.57 1.91 12.07", "O 7.32 9.36 12.01", "O 7.60 1.77 11.98", "O 2.81 6.53 11.92", "O 7.92 6.40 11.91", "O 5.39 4.21 11.78", "O 0.37 4.19 11.78", "O 1.78 9.52 11.71", "Hf 3.38 0.32 11.25", "Hf 8.60 0.43 11.03", "Hf 4.04 5.41 10.96", "Hf 9.19 5.32 10.92", "Hf 6.42 2.88 10.83", "Hf 1.45 2.88 10.82", "Hf 7.06 7.74 10.71", "Hf 1.91 7.86 10.70", "O 10.12 1.56 10.41", "O 5.31 6.83 10.38", "O 4.98 1.57 10.38", "O 0.18 6.82 10.33", "O 3.04 3.94 9.86", "O 8.13 3.89 9.86", "O 8.48 9.07 9.78", "O 3.38 9.09 9.71", "O 2.61 1.29 9.40", "O 7.76 1.24 9.37", "O 8.01 6.46 9.29", "O 2.96 6.46 9.29", "O 6.07 8.77 9.01", "O 0.65 3.71 8.97", "O 5.75 3.67 8.96", "O 0.95 8.75 8.93", "Hf 4.25 2.30 8.54", "Hf 9.37 2.36 8.49", "Hf 4.43 7.68 8.47", "Hf 9.52 7.64 8.45", "Hf 7.13 4.93 8.10", "Hf 2.07 4.95 8.10", "Hf 2.10 10.13 8.08", "Hf 7.16 10.11 8.04"]}, "beyond_DFT": {"method": "The RPA is exact exchange and the random-phase approximation's correlation on PBEsol's orbitals, in our DFT code, as single points without spin on the r²SCAN+rVV10 structures, and rSE adds renormalised single excitations. The slabs have one shifted k-point, or 2×2 where that needed a large correction, and 10 Å or more of vacuum, and the response a cutoff of 200 eV, with our DFT code's own corrections for the mesh and that cutoff. A 2×2 mesh moved three such energies by at most 2%, and six with large corrections by 1 to 22% (about 0.02 eV at most). 400 eV moved three on Si(100) by about 1%. These values haven't been checked against measurements.", "k_mesh": "1×1", "reaction": "HF(g) → HF(surface, split or whole)", "mean_from_the_starting_surface_eV": {"RPA": -2.66, "RPA+rSE": -2.8}, "doubts": ["rSE may overbind on a metal with an empty d shell: against 13 measured adsorptions on TiO₂ it did so by a mean 29% (0.23 eV), where the plain RPA erred by 8%."]}, "run_times": ["r²SCAN+rVV10 relaxation of the starting surface in our DFT code, with other functionals' single points, 2 runs (96 atoms): 621 to 896 s each on 16 vCPUs (AMD EPYC).", "r²SCAN+rVV10 relaxations of a gas in our DFT code, with other functionals' single points (2 atoms): 1,851 s on 8 vCPUs (AMD EPYC).", "relaxations with the treatment undone, on the learned potential PET-MAD-S (1.6): 60 s on 16 vCPUs (AMD EPYC 9755).", "HSE06 single points in our DFT code, from r²SCAN+rVV10's states, 2 runs (96 to 98 atoms): 1,370 to 2,019 s each on 32 vCPUs (Intel Xeon).", "basin hopping on the learned potentials PET-MAD-XS and PET-MAD-S (1.6), 2 runs (98 atoms): 1,580 to 1,584 s each on 16 vCPUs (AMD EPYC).", "r²SCAN+rVV10 relaxations of a coverage's candidates in our DFT code, with other functionals' single points (98 atoms): 4,270 s on 16 vCPUs (Intel Xeon 6975P-C).", "relaxations with a learned potential, and not DFT, 2 runs (98 atoms): 2 to 3 s each on one shared H100.", "a look for atoms to remove, on the learned potential PET-MAD-S (1.6): 2 s on 16 vCPUs (Intel Xeon).", "the RPA on PBEsol's orbitals, in our DFT code, 2 runs (96 to 98 atoms): 50 to 54 s each on one H100.", "the RPA on PBEsol's orbitals, in our DFT code (2 atoms): 10 s on one H200."]}